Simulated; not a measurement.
{"material": "amorphous Si₀.₇Hf₀.₃O₂ on Ga₂AsP", "family": "amorphous insulators on silicon, germanium and other cubic channels", "design": {"channel": "Ga2AsP", "host": "Si", "guest": "Hf", "share": 0.3, "nitrogen": 0}, "what": "one cell of amorphous Si₀.₇Hf₀.₃O₂", "formula": "Hf11O74Si26", "method": "Quenched from the melt with the learned potential PET-MAD, which also gave the vibrations, and relaxed with its cell in r²SCAN (our DFT code). The gap with vibrations is from one snapshot, so its difference from the gap at rest is noisy. A gap is at Γ. It passes over one filled level for every 20 anions, and up to as many empty ones that are spread over fewer than ten atoms. The optical permittivity is from r²SCAN in VASP.", "check_against_measurements": {"summary": "This method failed its check, against internal photoemission from one group on 12 channels and photoemission from seven groups on silicon. Between channels, a change in the insulator's conduction edge over the channel's valence edge was 0.68 eV off (root mean square), where 0.5 was allowed and predicting no change gives 0.70. A change of insulator was 0.69 eV off for electrons, against 0.64, and 0.87 for holes, against 0.92. Without silica, both were about twice as far off as predicting no change. Against internal photoemission, the conduction edges of insulators other than silica lay 0.5 eV too low on silicon, on average, and 0.5 eV too high on germanium. Barriers for holes were 0.7 eV too high on average, and Al₂O₃'s and HfO₂'s on silicon 0.9 to 2.3 eV too high. Nine of the alloy channels weren't compared, SiGe among them. The channel's gap, which the barrier for electrons subtracts, is unchecked, as are the density, the permittivity and the bonds.", "properties": {}}, "caveats": ["By our own rule, a cell is partly crystallised if its cations' strongest Bragg peak is over half a perfect crystal's. Glassy ones have 0.15 to 0.4 of it, and some lie between.", "The hybrid's gaps of these glasses can miss those of real films by about 2 eV either way. Silica's is 9.9 eV against a measured 8.9 (Afanas'ev and Stesmans, 2000)."], "quench_ps": 13.8, "partly_crystallised": false, "density_g_cm3": 3.711, "optical_permittivity_zz": 2.464, "gap_ev": {"r2scan": 5.159, "hse06": 6.268, "dielectric_dependent_pbe0": 8.341, "dielectric_dependent_pbe0_with_vibrations": 8.177}, "cations": {"Hf": {"anions_around": 5.091, "median_bond_angstrom": 2.006}, "Si": {"anions_around": 4.0, "median_bond_angstrom": 1.62}}, "largest_force_left_ev_angstrom": 0.044, "structure_from_learned_potential": {"lattice_angstrom": [[12.047, 0.0, 0.0], [0.0, 12.047, 0.0], [0.0, 0.0, 12.047]], "sites_fractional": [["Hf", 0.921, 0.1424, 0.1593], ["O", 0.9269, 0.0836, 0.7759], ["Si", 0.1526, 0.7306, 0.0699], ["O", 0.7505, 0.2793, 0.4295], ["O", 0.0088, 0.2748, 0.1883], ["Hf", 0.0968, 0.0158, 0.3619], ["Hf", 0.4993, 0.5721, 0.6804], ["O", 0.9454, 0.5081, 0.2045], ["O", 0.1285, 0.4768, 0.8476], ["O", 0.5803, 0.016, 0.1927], ["O", 0.6846, 0.2549, 0.8514], ["Si", 0.1945, 0.5119, 0.9578], ["Si", 0.4441, 0.4115, 0.9429], ["O", 0.7577, 0.7544, 0.634], ["O", 0.666, 0.5717, 0.7136], ["O", 0.9866, 0.9147, 0.6403], ["O", 0.3118, 0.2753, 0.5184], ["O", 0.4464, 0.6819, 0.78], ["O", 0.0177, 0.8809, 0.4171], ["Hf", 0.3131, 0.5242, 0.3316], ["O", 0.9286, 0.9489, 0.9485], ["O", 0.423, 0.4358, 0.6238], ["Hf", 0.3902, 0.9967, 0.2813], ["Si", 0.6988, 0.7434, 0.2901], ["O", 0.6338, 0.1594, 0.038], ["O", 0.1949, 0.5761, 0.6609], ["O", 0.4292, 0.2795, 0.9231], ["O", 0.9032, 0.1554, 0.9946], ["O", 0.4347, 0.6968, 0.0238], ["O", 0.6032, 0.6517, 0.318], ["Si", 0.7725, 0.6029, 0.9361], ["Si", 0.6492, 0.138, 0.9061], ["O", 0.7438, 0.0464, 0.8911], ["O", 0.681, 0.0354, 0.4291], ["O", 0.1436, 0.7731, 0.5676], ["Si", 0.7821, 0.6481, 0.7081], ["Si", 0.6376, 0.1388, 0.1691], ["O", 0.6477, 0.6454, 0.954], ["Si", 0.9593, 0.5056, 0.5739], ["O", 0.1415, 0.0075, 0.9886], ["O", 0.5043, 0.4288, 0.0633], ["O", 0.0417, 0.5874, 0.5059], ["Si", 0.8975, 0.0151, 0.6625], ["Hf", 0.8105, 0.1286, 0.4191], ["O", 0.1814, 0.1943, 0.3461], ["O", 0.8851, 0.4322, 0.4913], ["Hf", 0.1632, 0.3039, 0.2152], ["Si", 0.0337, 0.9425, 0.0311], ["Si", 0.8261, 0.5657, 0.1767], ["Si", 0.6867, 0.8645, 0.6731], ["O", 0.4955, 0.9214, 0.3877], ["Si", 0.3065, 0.2347, 0.3917], ["O", 0.5617, 0.8905, 0.0027], ["O", 0.725, 0.4752, 0.1875], ["Si", 0.6148, 0.9195, 0.445], ["Si", 0.3491, 0.3258, 0.6372], ["Si", 0.0731, 0.531, 0.1772], ["O", 0.374, 0.0461, 0.1228], ["Si", 0.074, 0.8876, 0.5408], ["O", 0.3943, 0.1424, 0.3597], ["O", 0.4884, 0.4819, 0.3398], ["O", 0.26, 0.7972, 0.1115], ["O", 0.5347, 0.1037, 0.8454], ["O", 0.1245, 0.4642, 0.0674], ["O", 0.9514, 0.1065, 0.3307], ["O", 0.006, 0.9979, 0.1528], ["O", 0.6693, 0.8128, 0.1785], ["O", 0.2373, 0.3596, 0.7042], ["O", 0.2284, 0.2413, 0.0857], ["O", 0.6766, 0.4835, 0.4456], ["O", 0.4536, 0.8395, 0.189], ["O", 0.1018, 0.6596, 0.1727], ["O", 0.8075, 0.6686, 0.2623], ["Si", 0.5704, 0.8915, 0.133], ["O", 0.8899, 0.0984, 0.5576], ["O", 0.3146, 0.3493, 0.3138], ["Si", 0.5739, 0.5641, 0.4153], ["O", 0.1488, 0.9994, 0.5176], ["O", 0.7756, 0.9634, 0.6807], ["O", 0.0563, 0.8113, 0.0332], ["O", 0.8761, 0.5746, 0.651], ["O", 0.8399, 0.6131, 0.0516], ["O", 0.7768, 0.4739, 0.8957], ["O", 0.7635, 0.1356, 0.2202], ["O", 0.4182, 0.2332, 0.7061], ["O", 0.2529, 0.6077, 0.4546], ["O", 0.5806, 0.2489, 0.2234], ["O", 0.8241, 0.6745, 0.8335], ["O", 0.5995, 0.8915, 0.5752], ["Hf", 0.5397, 0.7542, 0.9026], ["Si", 0.3786, 0.737, 0.1348], ["O", 0.2343, 0.9614, 0.295], ["O", 0.3538, 0.634, 0.2211], ["O", 0.5214, 0.4532, 0.836], ["O", 0.0352, 0.428, 0.6544], ["Si", 0.1499, 0.4603, 0.7163], ["O", 0.5157, 0.6183, 0.5207], ["Si", 0.757, 0.3895, 0.5035], ["Hf", 0.2698, 0.0996, 0.0164], ["Si", 0.159, 0.6418, 0.5467], ["Hf", 0.6816, 0.4009, 0.7885], ["O", 0.6243, 0.8352, 0.7855], ["O", 0.723, 0.3695, 0.6315], ["O", 0.3199, 0.1082, 0.8619], ["O", 0.7029, 0.8267, 0.3931], ["Hf", 0.5776, 0.409, 0.2048], ["O", 0.1545, 0.4735, 0.2704], ["O", 0.1886, 0.6449, 0.9724], ["Si", 0.877, 0.0631, 0.8995], ["Si", 0.4255, 0.1801, 0.8292], ["O", 0.3216, 0.4687, 0.9501]]}, "structure_after_r2scan": {"lattice_angstrom": [[12.107, -0.004, -0.067], [-0.004, 12.079, -0.064], [-0.067, -0.064, 11.867]], "sites_fractional": [["Hf", 0.922, 0.1456, 0.1633], ["O", 0.9314, 0.0793, 0.78], ["Si", 0.151, 0.7295, 0.0744], ["O", 0.7483, 0.2774, 0.4292], ["O", 0.0075, 0.2787, 0.1897], ["Hf", 0.0974, 0.0159, 0.3561], ["Hf", 0.5001, 0.5731, 0.6809], ["O", 0.9469, 0.5098, 0.2104], ["O", 0.1269, 0.4709, 0.8506], ["O", 0.5784, 0.0171, 0.1957], ["O", 0.686, 0.2577, 0.8555], ["Si", 0.194, 0.5097, 0.9611], ["Si", 0.4431, 0.4116, 0.9424], ["O", 0.7568, 0.752, 0.6323], ["O", 0.6665, 0.5719, 0.7149], ["O", 0.9884, 0.9139, 0.6368], ["O", 0.3076, 0.2836, 0.5092], ["O", 0.4464, 0.6834, 0.7796], ["O", 0.0193, 0.881, 0.4101], ["Hf", 0.3134, 0.5228, 0.3331], ["O", 0.925, 0.949, 0.9566], ["O", 0.4213, 0.4394, 0.6195], ["Hf", 0.3893, 0.997, 0.2806], ["Si", 0.6964, 0.7422, 0.2908], ["O", 0.6289, 0.1556, 0.037], ["O", 0.1896, 0.5784, 0.6662], ["O", 0.4268, 0.2804, 0.9183], ["O", 0.9024, 0.1563, 0.997], ["O", 0.4369, 0.6942, 0.026], ["O", 0.602, 0.6483, 0.3134], ["Si", 0.7741, 0.6052, 0.9388], ["Si", 0.6489, 0.1392, 0.9035], ["O", 0.7438, 0.0484, 0.8887], ["O", 0.6823, 0.0331, 0.4304], ["O", 0.1439, 0.7733, 0.5645], ["Si", 0.7824, 0.6471, 0.7079], ["Si", 0.6369, 0.1382, 0.1699], ["O", 0.6501, 0.6473, 0.9582], ["Si", 0.9589, 0.5058, 0.5717], ["O", 0.142, 0.999, 0.9805], ["O", 0.5055, 0.4275, 0.0644], ["O", 0.0411, 0.5869, 0.504], ["Si", 0.8999, 0.0123, 0.6637], ["Hf", 0.8094, 0.1279, 0.4205], ["O", 0.1838, 0.1941, 0.3354], ["O", 0.883, 0.4325, 0.4879], ["Hf", 0.1629, 0.3061, 0.2047], ["Si", 0.0355, 0.9422, 0.0337], ["Si", 0.8281, 0.5665, 0.1803], ["Si", 0.6894, 0.8622, 0.6757], ["O", 0.4934, 0.9245, 0.3914], ["Si", 0.3074, 0.237, 0.3819], ["O", 0.5575, 0.8927, 0.003], ["O", 0.7283, 0.4751, 0.1864], ["Si", 0.613, 0.9201, 0.4483], ["Si", 0.3475, 0.3297, 0.6316], ["Si", 0.0743, 0.5317, 0.1855], ["O", 0.3712, 0.0456, 0.1194], ["Si", 0.0754, 0.8877, 0.5364], ["O", 0.3965, 0.1445, 0.357], ["O", 0.4874, 0.4804, 0.3402], ["O", 0.2607, 0.7951, 0.1118], ["O", 0.5366, 0.1082, 0.8356], ["O", 0.1286, 0.462, 0.0749], ["O", 0.9511, 0.109, 0.3342], ["O", 0.0168, 0.0061, 0.1559], ["O", 0.6674, 0.8132, 0.1791], ["O", 0.2378, 0.3626, 0.7013], ["O", 0.219, 0.2353, 0.073], ["O", 0.6757, 0.4822, 0.4425], ["O", 0.4529, 0.8397, 0.1915], ["O", 0.1044, 0.6592, 0.1797], ["O", 0.8065, 0.6695, 0.2669], ["Si", 0.5682, 0.8921, 0.1353], ["O", 0.8876, 0.0984, 0.5613], ["O", 0.3173, 0.3483, 0.3003], ["Si", 0.5737, 0.564, 0.4142], ["O", 0.1485, 0.9998, 0.5151], ["O", 0.7806, 0.9583, 0.684], ["O", 0.0536, 0.811, 0.0429], ["O", 0.8771, 0.5747, 0.6509], ["O", 0.8441, 0.6156, 0.055], ["O", 0.7772, 0.4759, 0.8982], ["O", 0.7635, 0.1332, 0.2196], ["O", 0.4159, 0.235, 0.698], ["O", 0.2543, 0.6049, 0.4592], ["O", 0.5838, 0.2506, 0.2242], ["O", 0.8253, 0.6753, 0.8352], ["O", 0.5995, 0.8944, 0.5806], ["Hf", 0.5409, 0.7539, 0.9048], ["Si", 0.3787, 0.7355, 0.1366], ["O", 0.2359, 0.9596, 0.2944], ["O", 0.3524, 0.6341, 0.2242], ["O", 0.521, 0.4545, 0.8365], ["O", 0.0346, 0.4271, 0.6516], ["Si", 0.1482, 0.4599, 0.7167], ["O", 0.5193, 0.6215, 0.5208], ["Si", 0.7562, 0.3894, 0.5022], ["Hf", 0.2685, 0.0946, 0.0076], ["Si", 0.1578, 0.6413, 0.5479], ["Hf", 0.6812, 0.4021, 0.7908], ["O", 0.6301, 0.8315, 0.7899], ["O", 0.723, 0.3715, 0.6319], ["O", 0.3228, 0.1049, 0.8533], ["O", 0.697, 0.8239, 0.3972], ["Hf", 0.5816, 0.41, 0.2068], ["O", 0.1541, 0.4731, 0.2793], ["O", 0.1827, 0.6422, 0.9752], ["Si", 0.8763, 0.062, 0.9023], ["Si", 0.4251, 0.181, 0.822], ["O", 0.3215, 0.4695, 0.9532]]}, "run_times": ["r²SCAN and HSE06 on the channel's crystal in our DFT code (8 atoms): 49 s on 16 vCPUs (AMD EPYC).", "melt, quench and vibrations of the glass with PET-MAD, 6 runs (111 atoms): 2,100 to 2,562 s each on 4 vCPUs (AMD EPYC).", "r²SCAN relaxation of the glass in our DFT code, 6 runs (111 atoms): 136 to 384 s each on 16 vCPUs (AMD EPYC, Intel Xeon).", "levels of the glass in our DFT code, once with HSE06 and twice with dielectric-dependent PBE0, 6 runs (111 atoms): 381 to 595 s each on 16 vCPUs (AMD EPYC, Intel Xeon).", "melt and quench of the insulator on the channel with PET-MAD, 10 runs (232 atoms): 593 to 1,825 s each on 16 vCPUs (AMD EPYC, Intel Xeon).", "r²SCAN relaxation of the stack in our DFT code, 10 runs (232 atoms): 193 to 755 s each on 16 vCPUs (AMD EPYC, Intel Xeon)."]}